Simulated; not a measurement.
{"formula": "Ho3GaS6", "space_group": "Cmc2_1", "property": "infrared spectrum", "method": {"name": "r²SCAN, from the harmonic vibrations at Γ and the Born charges", "program": "our DFT code", "known_error": "In our tests of r²SCAN on 200 measured infrared and Raman lines of 41 crystals, half of the frequencies were within 1.6% and nine in ten within 7%, soft ones worst, but no intensity was compared with a measurement; none of those tests used our PAW files with 4f in the core."}, "notes": ["By symmetry, the optical modes are 13A2, seen in Raman spectra alone; and 16A1 + 12B1 + 16B2, seen in both Raman and infrared spectra.", "Only a few kinds of bond are examined in naming a mode's motion, so it may also stretch others.", "The lines are at their harmonic, transverse frequencies. Stability away from Γ wasn't calculated. Intensities are areas, averaged over directions and for a mole of the formula as it's written. A relative one has the largest as 100, and is null where symmetry forbids the line. Brackets give the direction of the field that is absorbed. Only the main shares of the kinetic energy are given.", "The remaining notes are on the crystal's structure and ground state.", "Ho is calculated as trivalent, with its 4f electrons held in the core, so their moment and levels are left out. Its PAW file is pslibrary's, regenerated with an added f projector that was set by agreement with VASP.", "The gap in r²SCAN is usually too narrow, but the 4f levels that are left out, above all Pr's and Tb's, can really lie inside a wide gap, and make the real one narrower still."], "values": {"infrared_active_lines": 44, "strongest_line_cm-1": 210, "its_intensity_km_per_mol": 780, "total_intensity_km_per_mol": 4110, "highest_polar_longitudinal_frequency_cm-1": 384, "lines": [{"frequency_cm-1": 69, "symmetry": "B1 (∥ a)", "relative_intensity": 0, "raman_active": true, "kinetic_energy": "Ho 91%"}, {"frequency_cm-1": 69, "symmetry": "A2", "relative_intensity": null, "raman_active": true, "kinetic_energy": "Ho 80%"}, {"frequency_cm-1": 70, "symmetry": "A1 (∥ c)", "relative_intensity": 0, "raman_active": true, "kinetic_energy": "Ho 82%, S 17%"}, {"frequency_cm-1": 73, "symmetry": "B2 (∥ b)", "relative_intensity": 0, "raman_active": true, "kinetic_energy": "Ho 89%"}, {"frequency_cm-1": 74, "symmetry": "A2", "relative_intensity": null, "raman_active": true, "kinetic_energy": "Ho 90%"}, {"frequency_cm-1": 78, "symmetry": "B1 (∥ a)", "relative_intensity": 0, "raman_active": true, "kinetic_energy": "Ho 86%"}, {"frequency_cm-1": 85, "symmetry": "A1 (∥ c)", "relative_intensity": 0, "raman_active": true, "kinetic_energy": "Ho 90%"}, {"frequency_cm-1": 88, "symmetry": "A2", "relative_intensity": null, "raman_active": true, "kinetic_energy": "Ho 71%, Ga 20%"}, {"frequency_cm-1": 91, "symmetry": "B2 (∥ b)", "relative_intensity": 0, "raman_active": true, "kinetic_energy": "Ho 92%"}, {"frequency_cm-1": 91, "symmetry": "A1 (∥ c)", "relative_intensity": 0, "raman_active": true, "kinetic_energy": "Ho 51%, Ga 35%"}, {"frequency_cm-1": 98, "symmetry": "A2", "relative_intensity": null, "raman_active": true, "kinetic_energy": "Ho 89%"}, {"frequency_cm-1": 105, "symmetry": "B2 (∥ b)", "relative_intensity": 0, "raman_active": true, "kinetic_energy": "Ho 51%, Ga 29%, S 20%"}, {"frequency_cm-1": 109, "symmetry": "B1 (∥ a)", "relative_intensity": 7, "raman_active": true, "kinetic_energy": "Ga 46%, Ho 30%, S 24%"}, {"frequency_cm-1": 112, "symmetry": "B2 (∥ b)", "relative_intensity": 2, "raman_active": true, "kinetic_energy": "Ho 72%, S 17%"}, {"frequency_cm-1": 115, "symmetry": "A1 (∥ c)", "relative_intensity": 9, "raman_active": true, "kinetic_energy": "S 38%, Ga 33%, Ho 28%", "motion": "shifts GaS₄ groups"}, {"frequency_cm-1": 115, "symmetry": "A2", "relative_intensity": null, "raman_active": true, "kinetic_energy": "Ho 38%, Ga 35%, S 27%"}, {"frequency_cm-1": 126, "symmetry": "B2 (∥ b)", "relative_intensity": 6, "raman_active": true, "kinetic_energy": "Ga 55%, Ho 24%, S 20%"}, {"frequency_cm-1": 135, "symmetry": "A1 (∥ c)", "relative_intensity": 0, "raman_active": true, "kinetic_energy": "Ho 77%, S 17%"}, {"frequency_cm-1": 144, "symmetry": "B1 (∥ a)", "relative_intensity": 3, "raman_active": true, "kinetic_energy": "Ho 84%"}, {"frequency_cm-1": 150, "symmetry": "A1 (∥ c)", "relative_intensity": 0, "raman_active": true, "kinetic_energy": "Ho 49%, Ga 31%, S 20%"}, {"frequency_cm-1": 163, "symmetry": "B2 (∥ b)", "relative_intensity": 3, "raman_active": true, "kinetic_energy": "Ho 68%, S 18%"}, {"frequency_cm-1": 173, "symmetry": "A1 (∥ c)", "relative_intensity": 3, "raman_active": true, "kinetic_energy": "S 87%", "motion": "stretches Ho–S"}, {"frequency_cm-1": 177, "symmetry": "A2", "relative_intensity": null, "raman_active": true, "kinetic_energy": "S 94%", "motion": "stretches Ho–S"}, {"frequency_cm-1": 178, "symmetry": "B1 (∥ a)", "relative_intensity": 28, "raman_active": true, "kinetic_energy": "S 94%", "motion": "stretches Ho–S"}, {"frequency_cm-1": 197, "symmetry": "A1 (∥ c)", "relative_intensity": 13, "raman_active": true, "kinetic_energy": "S 81%, Ho 17%", "motion": "stretches Ho–S"}, {"frequency_cm-1": 200, "symmetry": "A2", "relative_intensity": null, "raman_active": true, "kinetic_energy": "S 93%", "motion": "turns GaS₄ groups"}, {"frequency_cm-1": 203, "symmetry": "B1 (∥ a)", "relative_intensity": 9, "raman_active": true, "kinetic_energy": "S 91%", "motion": "turns GaS₄ groups"}, {"frequency_cm-1": 210, "symmetry": "B2 (∥ b)", "relative_intensity": 100, "raman_active": true, "kinetic_energy": "S 78%, Ho 18%", "motion": "stretches Ho–S"}, {"frequency_cm-1": 214, "symmetry": "B1 (∥ a)", "relative_intensity": 2, "raman_active": true, "kinetic_energy": "S 92%", "motion": "stretches Ho–S"}, {"frequency_cm-1": 220, "symmetry": "A1 (∥ c)", "relative_intensity": 28, "raman_active": true, "kinetic_energy": "S 87%", "motion": "stretches Ho–S"}, {"frequency_cm-1": 220, "symmetry": "B1 (∥ a)", "relative_intensity": 77, "raman_active": true, "kinetic_energy": "S 87%", "motion": "stretches Ho–S"}, {"frequency_cm-1": 223, "symmetry": "A2", "relative_intensity": null, "raman_active": true, "kinetic_energy": "S 87%", "motion": "stretches Ho–S"}, {"frequency_cm-1": 227, "symmetry": "B1 (∥ a)", "relative_intensity": 0, "raman_active": true, "kinetic_energy": "S 97%", "motion": "turns GaS₄ groups"}, {"frequency_cm-1": 227, "symmetry": "A2", "relative_intensity": null, "raman_active": true, "kinetic_energy": "S 98%", "motion": "turns GaS₄ groups"}, {"frequency_cm-1": 228, "symmetry": "B2 (∥ b)", "relative_intensity": 0, "raman_active": true, "kinetic_energy": "S 96%", "motion": "turns GaS₄ groups"}, {"frequency_cm-1": 231, "symmetry": "A1 (∥ c)", "relative_intensity": 58, "raman_active": true, "kinetic_energy": "S 86%", "motion": "stretches Ho–S"}, {"frequency_cm-1": 233, "symmetry": "B2 (∥ b)", "relative_intensity": 18, "raman_active": true, "kinetic_energy": "S 87%", "motion": "bends GaS₄ groups"}, {"frequency_cm-1": 234, "symmetry": "A2", "relative_intensity": null, "raman_active": true, "kinetic_energy": "S 94%", "motion": "stretches Ho–S"}, {"frequency_cm-1": 243, "symmetry": "A1 (∥ c)", "relative_intensity": 10, "raman_active": true, "kinetic_energy": "S 84%", "motion": "bends GaS₄ groups"}, {"frequency_cm-1": 249, "symmetry": "B2 (∥ b)", "relative_intensity": 3, "raman_active": true, "kinetic_energy": "S 90%", "motion": "stretches Ho–S"}, {"frequency_cm-1": 253, "symmetry": "A2", "relative_intensity": null, "raman_active": true, "kinetic_energy": "S 93%", "motion": "bends GaS₄ groups"}, {"frequency_cm-1": 254, "symmetry": "A1 (∥ c)", "relative_intensity": 13, "raman_active": true, "kinetic_energy": "S 89%", "motion": "stretches Ho–S"}, {"frequency_cm-1": 254, "symmetry": "B1 (∥ a)", "relative_intensity": 20, "raman_active": true, "kinetic_energy": "S 90%", "motion": "stretches Ho–S"}, {"frequency_cm-1": 259, "symmetry": "B2 (∥ b)", "relative_intensity": 0, "raman_active": true, "kinetic_energy": "S 91%", "motion": "stretches Ho–S"}, {"frequency_cm-1": 285, "symmetry": "B2 (∥ b)", "relative_intensity": 2, "raman_active": true, "kinetic_energy": "S 89%", "motion": "stretches Ho–S"}, {"frequency_cm-1": 291, "symmetry": "B1 (∥ a)", "relative_intensity": 4, "raman_active": true, "kinetic_energy": "S 89%", "motion": "stretches Ho–S"}, {"frequency_cm-1": 324, "symmetry": "A1 (∥ c)", "relative_intensity": 10, "raman_active": true, "kinetic_energy": "S 89%", "motion": "stretches Ho–S"}, {"frequency_cm-1": 325, "symmetry": "B2 (∥ b)", "relative_intensity": 19, "raman_active": true, "kinetic_energy": "S 84%, Ga 16%", "motion": "stretches Ga–S antisymmetrically"}, {"frequency_cm-1": 332, "symmetry": "A1 (∥ c)", "relative_intensity": 3, "raman_active": true, "kinetic_energy": "S 92%", "motion": "stretches Ga–S"}, {"frequency_cm-1": 333, "symmetry": "B2 (∥ b)", "relative_intensity": 0, "raman_active": true, "kinetic_energy": "S 91%", "motion": "stretches Ga–S"}, {"frequency_cm-1": 335, "symmetry": "A2", "relative_intensity": null, "raman_active": true, "kinetic_energy": "S 95%", "motion": "stretches Ho–S"}, {"frequency_cm-1": 336, "symmetry": "A1 (∥ c)", "relative_intensity": 22, "raman_active": true, "kinetic_energy": "S 84%", "motion": "stretches Ga–S"}, {"frequency_cm-1": 345, "symmetry": "B1 (∥ a)", "relative_intensity": 33, "raman_active": true, "kinetic_energy": "S 83%, Ga 16%", "motion": "stretches Ga–S antisymmetrically"}, {"frequency_cm-1": 349, "symmetry": "B2 (∥ b)", "relative_intensity": 2, "raman_active": true, "kinetic_energy": "S 97%", "motion": "stretches Ho–S"}, {"frequency_cm-1": 349, "symmetry": "A2", "relative_intensity": null, "raman_active": true, "kinetic_energy": "S 79%, Ga 20%", "motion": "stretches Ga–S antisymmetrically"}, {"frequency_cm-1": 370, "symmetry": "A1 (∥ c)", "relative_intensity": 12, "raman_active": true, "kinetic_energy": "S 81%, Ga 19%", "motion": "stretches Ga–S"}, {"frequency_cm-1": 376, "symmetry": "B2 (∥ b)", "relative_intensity": 2, "raman_active": true, "kinetic_energy": "S 81%, Ga 18%", "motion": "stretches Ga–S antisymmetrically"}]}, "structure": {"cell": {"a": 10.622, "b": 13.193, "c": 6.415}, "sites": [["Ho", "4a", 0, 0.0978, 0], ["Ho", "8b", 0.1848, 0.4006, 0.0896], ["Ga", "4a", 0, 0.299, 0.626], ["S", "4a", 0, 0.2826, 0.275], ["S", "4a", 0, 0.4595, 0.7714], ["S", "8b", 0.1627, 0.0307, 0.2936], ["S", "8b", 0.1656, 0.2325, 0.8054]], "relaxed_in": "r²SCAN", "starting_structure": "a calculated one from the Materials Project"}, "ground_state": {"method": "r²SCAN", "program": "our DFT code", "energy_above_hull_meV_per_atom": 0, "magnetic_order_without_4f_moments": "none"}, "notes_on_the_results": {"notes": ["The Born charges, as means over directions and each element's atoms, are 3.78 for Ho, 2.60 for Ga and −2.32 for S. A line's dipole needn't follow from the mean Born charges, since their principal values run from −3.04 to −1.87 for S."]}, "run_times": {"this_property": ["Our DFT code, r²SCAN DFPT Γ-point phonons, permittivity and Born charges with their ground state (20 atoms, 48 k-points, 288-point k-mesh for the field's response in a reduced basis): 16 min on 16 vCPUs (AMD EPYC)."]}}